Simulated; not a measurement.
{"formula": "C12H8CuN5S2", "space_group": "P-1", "property": "Bader charges", "method": {"name": "r²SCAN+rVV10, with Bader's analysis of the density", "program": "our DFT code", "known_error": "In our tests on over 100 crystals, our DFT code's and VASP's mean charges of an element differed by 0.01 e in the median, and by about 0.3 e at most, in perchlorates, where our DFT code's match a calculation with all the electrons."}, "notes": ["Sites are numbered by element in the order of the structure's list, and are given only where an element's atoms differ by 0.05 e or more.", "A Bader charge is not an oxidation state: in a salt it's usually smaller, and in an alloy it also counts how the atoms share the space.", "Our own script averages the atoms' charges, and gives any maximum of the density on a bond between two like atoms of a non-metal or metalloid to those atoms.", "The remaining notes are on the crystal's structure and ground state.", "r²SCAN+rVV10 puts Cu's and Ag's filled d levels too high, so such a compound's gap is typically 0.6 to 1.1 eV too narrow, and can close."], "structure": {"cell": {"a": 7.616, "b": 9.523, "c": 9.529, "alpha": 84.75, "beta": 85.14, "gamma": 68.6}, "sites": [["Cu", "2i", 0.047, 0.1754, 0.344], ["C", "2i", 0.1232, 0.8163, 0.0423], ["C", "2i", 0.1856, 0.5087, 0.6108], ["C", "2i", 0.179, 0.7094, 0.9411], ["C", "2i", 0.1955, 0.6735, 0.421], ["C", "2i", 0.2213, -0.01, 0.6883], ["C", "2i", 0.2605, 0.8626, 0.0878], ["C", "2i", 0.3081, 0.3854, 0.5406], ["C", "2i", 0.3222, 0.5581, 0.3453], ["C", "2i", 0.3778, 0.4112, 0.4059], ["C", "2i", 0.4464, 0.7968, 0.0355], ["C", "2i", 0.4739, 0.0257, 0.3254], ["C", "2i", 0.4864, 0.6865, 0.9395], ["N", "2i", 0.0924, 0.9556, 0.6717], ["N", "2i", 0.1261, 0.65, 0.5524], ["N", "2i", 0.3118, 0.0749, 0.3558], ["N", "2i", 0.3547, 0.6449, 0.8902], ["N", "2i", 0.3504, 0.0407, 0.7143], ["H", "2i", -0.0225, 0.8625, 0.0826], ["H", "2i", 0.1463, 0.7901, 0.3787], ["H", "2i", 0.2224, 0.9472, 0.1651], ["H", "2i", 0.3491, 0.2729, 0.5924], ["H", "2i", 0.3788, 0.5823, 0.2418], ["H", "2i", 0.3694, 0.3707, 0.101], ["H", "2i", 0.4786, 0.3188, 0.3499], ["H", "2i", 0.4417, 0.1717, 0.9301], ["S", "2i", 0.0089, 0.3271, 0.1312], ["S", "2i", 0.1121, 0.4675, 0.7869]], "relaxed_in": "r²SCAN+rVV10", "starting_structure": "a measured one from the Crystallography Open Database"}, "values": {"mean_charges_e": {"Cu": 0.8, "C": 0.45, "N": -1.39, "H": 0.09, "S": 0.05}, "charges_of_unlike_sites_e": {"C1": -0.01, "C2": 0.42, "C3": 0.48, "C4": 0.49, "C5": 1.76, "C6": -0.04, "C7": 0.0, "C8": -0.01, "C9": -0.01, "C10": -0.03, "C11": 1.74, "C12": 0.55, "N1": -1.42, "N2": -1.31, "N3": -1.42, "N4": -1.29, "N5": -1.51, "S1": 0.01, "S2": 0.09}, "mean_basin_volumes_Å3": {"Cu": 13.2, "C": 10.0, "N": 16.9, "H": 6.3, "S": 24.3}}, "ground_state": {"method": "r²SCAN+rVV10", "program": "our DFT code", "energy_above_hull_meV_per_atom": 280, "magnetic_order": "none"}, "notes_on_the_results": {"notes": ["The remaining notes are on the crystal's structure and ground state.", "Its volume ends 8% smaller and its cell's c ends 7% shorter than in the measured structure from which it began. The calculation leaves out thermal and zero-point expansion."]}, "run_times": {"this_property": ["Our DFT code, r²SCAN+rVV10 single point with Bader charges (56 atoms, 72 k-points): 63 s on 16 vCPUs (AMD EPYC)."]}}